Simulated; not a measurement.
{"formula": "Lu2Ir3Si5", "space_group": "Ibam", "property": "electric field gradients and quadrupole couplings", "method": {"name": "r²SCAN", "program": "dft", "known_error": "These runs use's own PAW data, which differ from the ground state's."}, "notes": ["The gradients are for atoms at rest. Vzz is the tensor's principal value of largest size. A coupling is the size of eQVzz/h, for the isotope's tabulated quadrupole moment Q (Stone, IAEA, INDC(NDS)-0833, 2021). A site's number counts its element's sites in the structure's order.", "Spin–orbit coupling is left out, which can move the gradients at and beside Lu and Ir. In our tests it moved some heavy elements' by next to nothing, and Bi's in Bi₂Se₃ by over half."], "caution": "Some of these results are doubtful; see the notes after them.", "structure": {"cell": {"a": 9.955, "b": 11.268, "c": 5.75}, "sites": [["Lu", "8j", 0.2272, 0.3687, 0], ["Ir", "4a", 0, 0, 0.25], ["Ir", "8j", 0.1163, 0.6397, 0], ["Si", "4b", 0.5, 0, 0.25], ["Si", "8g", 0, 0.2264, 0.25], ["Si", "8j", 0.1556, 0.1054, 0]], "relaxed_in": "r²SCAN", "starting_structure": "a calculated one from the Materials Project"}, "values": {"sites": {"Lu": {"Vzz_1e21_V_per_m2": 11.5, "asymmetry": 0.52, "isotope": "175Lu", "quadrupole_coupling_size_MHz": 971, "highest_NQR_line_MHz": 202}, "Ir1": {"Vzz_1e21_V_per_m2": -14.9, "asymmetry": 0.84, "Vzz_axis": "along a", "isotope": "191Ir", "quadrupole_coupling_size_MHz": 294, "highest_NQR_line_MHz": 164}, "Ir2": {"Vzz_1e21_V_per_m2": -9.23, "asymmetry": 0.26, "Vzz_axis": "at 53° to its shortest bond (to Si)", "isotope": "191Ir", "quadrupole_coupling_size_MHz": 182, "highest_NQR_line_MHz": 92.1}, "Si1": {"Vzz_1e21_V_per_m2": 2.21, "asymmetry": 0.07}, "Si2": {"Vzz_1e21_V_per_m2": 3.3, "asymmetry": 0.54}, "Si3": {"Vzz_1e21_V_per_m2": -3.83, "asymmetry": 0.59}}}, "ground_state": {"method": "r²SCAN", "program": "dft", "energy_above_hull_meV_per_atom": 0, "magnetic_order": "none"}, "notes_on_the_results": {"notes": ["By Löwdin's projections in the DFT code, Ir1's d orbitals hold 8.08 electrons, and dxy + dx²−y² − (dxz + dyz)/2 − dz² is −0.13, with z along the axis of Vzz; Ir2's d orbitals hold 8.13 electrons, and dxy + dx²−y² − (dxz + dyz)/2 − dz² is +0.06, with z along the axis of Vzz. These counts move charge from anions to cations, so they compare only between sites with like neighbours, and to about 0.03 electron. A positive imbalance makes Vzz more positive, but uneven p orbitals, which aren't counted, often outweigh it.", "The gradient at Ir1 and Ir2 is less sure than the known error says.", "At Lu, Si1, Si2 and Si3, a coarser mesh of k-points may change the gradient by up to a quarter, or by 0.04 × 10²¹ V/m² where it is small.", "Where the asymmetry is near 1, Vzz's sign and axis say little."]}, "run_times": {"this_property": ["r²SCAN single point with electric field gradients (20 atoms, 576 k-points): 2.3 min on 4 vCPUs (Intel Xeon).", "r²SCAN single point with electric field gradients on a coarser k-mesh as a check (20 atoms, 288 k-points): 58 s on 4 vCPUs (Intel Xeon).", "r²SCAN single point (20 atoms, 288 k-points): 23 s on 16 vCPUs (AMD EPYC).", "Together these used 19 vCPU-minutes."]}}